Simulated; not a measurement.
{"formula": "ScTaRu2", "space_group": "P4/mmm", "property": "plasma frequency and Fermi velocity", "method": {"name": "r²SCAN", "program": "The DFT code and BoltzTraP2 26.3.1", "known_error": "In our tests on 28 metals, its plasma frequencies missed the measured ones by 13% in the median and were mostly too high, most of all in the magnets Fe and FeSn, at 1.7 and 2.6 times the measured."}, "notes": ["BoltzTraP2 interpolated the bands from 13485 irreducible k-points. The sums over the Fermi surface are at 300 K, without spin–orbit coupling. The plasma frequency is Drude's, unscreened. All electrons are taken to have one mean free path λ, which isn't calculated. Correlations that make electrons heavier are left out."], "values": {"plasma_frequency_eV": 3.66, "rms_fermi_velocity_1e5_m_per_s": 6.7, "resistivity_times_mean_free_path_1e-16_ohm_m2": 25.4, "lowest_plasma_frequency_eV": 3.3, "highest_plasma_frequency_eV": 3.84, "resistivity_times_mean_free_path_along_best_axis_1e-16_ohm_m2": 23.6, "resistivity_times_mean_free_path_along_worst_axis_1e-16_ohm_m2": 30.0}, "structure": {"cell": {"a": 3.165, "c": 6.397}, "sites": [["Sc", "1a", 0, 0, 0], ["Ta", "1b", 0, 0, 0.5], ["Ru", "2h", 0.5, 0.5, 0.2623]], "relaxed_in": "r²SCAN", "starting_structure": "a calculated one from the Open Quantum Materials Database"}, "ground_state": {"method": "r²SCAN", "program": "dft", "energy_above_hull_meV_per_atom": 0, "magnetic_order": "none"}, "notes_on_the_results": {"notes": ["The plasma frequency is 3.84 eV in the ab plane and 3.30 along c, with a root mean square of 3.66. On their own k-mesh, these sums have 0.18 states per eV and atom at the Fermi level.", "The resistivity times λ is 23.6 × 10⁻¹⁶ Ω m² in the ab plane and 30.0 along c, with a harmonic mean of 25.4."]}, "run_times": {"this_property": ["r²SCAN single point with band energies, 8 runs (4 atoms, 648 k-points): from 8 s (bands at 320 k-points) to 17 s (bands at 720 k-points) on 4 vCPUs (AMD EPYC), summing to 92 s.", "r²SCAN single point with band energies, 10 runs (4 atoms, 648 k-points): from 9 s (bands at 1,617 k-points) to 12 s (bands at 2,248 k-points) on 16 vCPUs (AMD EPYC), summing to 1.8 min.", "BoltzTraP2, band interpolation and Boltzmann transport, 4 runs (4 atoms, 5 bands): from 8 s (126 irreducible k-points) to 27 s (1,800 irreducible k-points) on 4 vCPUs (Intel Xeon), summing to 54 s.", "BoltzTraP2, band interpolation and Boltzmann transport, 2 runs (4 atoms, 5 bands): 2.8 min (4,851 irreducible k-points) and 16 min (13,485 irreducible k-points) on 32 vCPUs.", "Together these used 11 vCPU-hours."]}}